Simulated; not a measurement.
{"formula": "Rb2HgO2", "space_group": "I4/mmm", "property": "dielectric response", "method": {"name": "r²SCAN perturbation theory, at 0 K", "program": "dft", "known_error": "In our tests against measurements, in r²SCAN, electronic permittivities of main-group and closed-shell compounds were typically 4% too high (65 crystals), and static ones under 20 were 4% off (85, mostly measured at room temperature)."}, "notes": ["The indices and the reflectance, at normal incidence, hold well below the gap and above the vibrations, and the polarisability is by Clausius and Mossotti's relation. A single permittivity is a mean over directions, and the single index and the reflectance follow from the mean electronic permittivity. The principal indices are listed lowest first, and the birefringence is their spread.", "Tensors have x along a and y in the plane of a and b, and a Born tensor is that of the atom at its site's listed position, with a row for each direction of the field.", "The listed frequencies are harmonic, at Γ and transverse, with each degenerate set given once. Stability away from Γ wasn't calculated.", "The values leave out spin–orbit coupling.", "The remaining notes are on the crystal's structure and ground state.", "The gap in r²SCAN is typically 20 to 30% too narrow, by our tests."], "structure": {"cell": {"a": 4.135, "c": 14.246}, "sites": [["Rb", "4e", 0, 0, 0.3328], ["Hg", "2a", 0, 0, 0], ["O", "4e", 0, 0, 0.1381]], "relaxed_in": "r²SCAN", "starting_structure": "a measured one from the Crystallography Open Database"}, "values": {"static_permittivity": 6.3, "electronic_permittivity": 2.95, "ionic_permittivity": 3.35, "refractive_index": 1.72, "principal_refractive_indices": [1.643, 1.643, 1.858], "birefringence": 0.215, "reflectance_below_the_gap": 0.07, "electronic_polarisability_Å3_per_formula_unit": 11.5, "static_permittivity_tensor": [[6.13, 0, 0], [0, 6.13, 0], [0, 0, 6.65]], "electronic_permittivity_tensor": [[2.7, 0, 0], [0, 2.7, 0], [0, 0, 3.45]], "born_charges_e": [{"site": "Rb", "mean": 1.24, "tensor": [[1.22, 0, 0], [0, 1.22, 0], [0, 0, 1.29]]}, {"site": "Hg", "mean": 0.8, "tensor": [[-0.02, 0, 0], [0, -0.02, 0], [0, 0, 2.44]]}, {"site": "O", "mean": -1.65, "tensor": [[-1.21, 0, 0], [0, -1.21, 0], [0, 0, -2.51]]}], "infrared_active_frequencies_cm-1": [75, 105, 220, 616], "permittivity_that_each_adds": [1.22, 0.78, 1.07, 0.28], "other_optical_frequencies_cm-1": [59, 101, 143, 616], "highest_polar_longitudinal_frequency_cm-1": 689}, "ground_state": {"method": "r²SCAN", "program": "dft", "energy_above_hull_meV_per_atom": 0, "magnetic_order": "none"}, "notes_on_the_results": {"notes": ["Of the 3.35 that the ions add to the mean permittivity, 1.22 comes from the vibration at 75 cm⁻¹ (kinetic energy 55% Rb and 44% Hg), 1.07 from that at 220 cm⁻¹ (92% O) and 0.78 from that at 105 cm⁻¹ (58% Rb and 37% Hg). The polar vibrations' mean frequency, weighted by what each adds and taken over inverse squares, is 104 cm⁻¹.", "The lowest optical vibration's kinetic energy is 81% Rb and 19% O, and the highest one's 87% O and 13% Hg.", "The structure's symmetry forbids piezoelectricity."]}, "run_times": {"this_property": ["r²SCAN DFPT Γ-point phonons, permittivity and Born charges with their ground state (5 atoms, 147 k-points, further k-points of its own for the field's response): 28 s on 4 vCPUs (AMD EPYC)."]}}